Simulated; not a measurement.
{"formula": "La2O3", "space_group": "Ia-3", "property": "a dopant's or impurity's charge states, levels and formation energy", "of": {"defect": "F on O's site"}, "series": ["Guests on O's site in La2O3 (Ia-3)", "F on O's site in different crystals"], "results": {"r²SCAN": {"method": {"name": "r²SCAN supercell at one k-point, searched from several starting structures in PBEsol, corrected for its size, and set against HSE06's band edges, with the energies of the states that are stable or nearly so from a larger supercell of 160 atoms", "program": "VASP 6.6.1 for the supercells and the alignment of the band edges, and our DFT code for the host's permittivities, gap in HSE06 and competing phases, with our own scripts for the search, the relaxations and the size correction", "known_error": "As it's run here, 16 levels of single donors were 0.12 eV from measured ones on average, or 39% of their mean depth. It gave no value for 4 more, which may be the harder ones. The tests of the method as it's run here weren't blind: the calculation, and our rules for which values count, were refined after results on those cases had been seen, though nothing was fitted to them. With earlier builds and no larger supercell, a blind test missed our pass mark on 20 donors, whose depths were 0.15 eV from measured ones on average (75% of the mean depth). Formation energies were checked only for 8 interstitial 3d metals in Si, and were 0.43 eV (16%) from measured ones on average, and mostly too low.", "formation_energies": "They are VASP's, all lowered by 0.07 eV, which is our DFT code's difference from it on single points at a charge of +1, each with its own elements. That is because VASP's PAW files here are lighter."}, "values": {"host_band_gap_in_HSE06_eV": 4.92, "stable_charges": null, "transition_levels": [{"charges": "+1/0", "above_valence_band_eV": null, "below_conduction_band_eV": null}], "formation_energy_with_fermi_level_at_valence_band_top_eV": {"+1": -3.82, "0": null}, "formation_energy_with_fermi_level_in_mid_gap_eV": -1.35, "growth_for_these_energies": {"favours_the_defect": "most", "chemical_potentials_from_elements_at_0_K_eV": {"F": -6.34, "O": -6.12}, "in_equilibrium_with": ["elemental La", "solid LaOF from the Materials Project"]}}, "bader_charges": {"method": "Bader's partition of r²SCAN's density in our DFT code, on VASP's structures and spins, in units of e. They are usually much smaller than formal charges.", "doubt": "For this defect, or for many in silicon, our DFT code warned of the partition, or left some electrons in basins without a nucleus. So all these charges may be far off.", "by_the_cell's_charge": {"+1": {"guest": -0.84, "atom_that_it_replaces": -1.4, "nearest_neighbours": [{"element": "La", "count": 4, "mean_charge": 2.11, "in_the_perfect_crystal": 2.1}, {"element": "O", "count": 2, "mean_charge": -1.4, "in_the_perfect_crystal": -1.4}]}, "−1": {"guest": -0.85, "atom_that_it_replaces": -1.4, "nearest_neighbours": [{"element": "La", "count": 4, "mean_charge": 2.03, "in_the_perfect_crystal": 2.1}, {"element": "O", "count": 1, "mean_charge": -1.41, "in_the_perfect_crystal": -1.4}]}}}, "second_code": {"method": "Our DFT code repeated the stable states in r²SCAN as single points on VASP's structures and spins, with its own PAW files and its own energies of the elements. It then searched each for a lower electronic state, with the spin free and the atoms held. The structures, the band edges, any change in a larger supercell and any hydrogen-like estimate are taken from the first calculation, so those aren't checked.", "formation_energy_from_the_elements_in_mid_gap": {"VASP_eV": -1.51, "dft_eV": -1.57, "difference_as_percent": -4.3}, "search_by_charge": {"+1": "It found no state more than 0.05 eV lower.", "−1": "It found no state more than 0.05 eV lower."}}}, "HSE06": {"method": {"name": "HSE06 supercell at one k-point, with the atoms relaxed from where r²SCAN left them after a search in PBEsol, and corrected for its size, with r²SCAN's changes of energy in a larger supercell of 160 atoms", "program": "Our DFT code, after the semilocal runs in VASP 6.6.1, with our own scripts for the search, the relaxations and the size correction", "known_error": "As it's run here, 19 levels of single donors were 0.10 eV from measured ones on average, or 32% of their mean depth. It gave no value for 1 more, which may be the harder ones. The tests of the method as it's run here weren't blind: the calculation, and our rules for which values count, were refined after results on those cases had been seen, though nothing was fitted to them. With an earlier build of VASP, no larger supercell and the atoms held, a blind test missed our pass mark on 20 donors, whose depths were 0.13 eV from measured ones on average (59% of the mean depth)."}, "values": {"host_band_gap_eV": 4.94, "stable_charges": null, "transition_levels": null}}, "DD-RSH-CAM": {"method": {"name": "DD-RSH-CAM supercell at one k-point, with the atoms relaxed from where r²SCAN left them after a search in PBEsol, and corrected for its size, with r²SCAN's changes of energy in a larger supercell of 160 atoms", "program": "Our DFT code, after the semilocal runs in VASP 6.6.1, with our own scripts for the search, the relaxations and the size correction", "known_error": "As it's run here, 20 levels of single donors were 0.15 eV from measured ones on average, or 50% of their mean depth, and mostly too deep. The tests of the method as it's run here weren't blind: the calculation, and our rules for which values count, were refined after results on those cases had been seen, though nothing was fitted to them. With an earlier build of VASP, no larger supercell and the atoms held, a blind test missed our pass mark on 17 donors, whose depths were 0.19 eV from measured ones on average (79% of the mean depth)."}, "values": {"host_band_gap_eV": 6.22, "stable_charges": null, "transition_levels": null}}}, "agreement": "No functional gave this defect settled charges or levels, so there are none to compare.", "formation_energy_from_the_elements_in_mid_gap": {"about": "The guest comes from its element at 0 K, and any atom that it replaces returns to its own, so no compound limits their chemical potentials. The Fermi level is in the middle of HSE06's gap, and each method has its own lowest charge there. The elements have r²SCAN's structures and magnetic orders in each method, but for weak moments and moves worth under 0.05 eV, and any change that r²SCAN found in a larger supercell is added in each. Unless it's noted otherwise, the r²SCAN and rev-vdW-DF2 values are VASP's, shifted by our DFT code's difference from it on single points in r²SCAN. The HSE06 value comes from the same code and supercells as its levels, with no dispersion forces. The rev-vdW-DF2 value comes from single points in VASP on r²SCAN's structures and spins, at each charge within 0.5 eV of the lowest in r²SCAN. HSE06's and rev-vdW-DF2's formation energies haven't been checked against measurements.", "r²SCAN": {"program": "VASP, shifted towards our DFT code", "charge": 1, "energy_eV": -1.57}, "HSE06": {"no_value": "It isn't settled in this method."}, "rev-vdW-DF2": {"program": "VASP, shifted towards our DFT code", "charge": 1, "energy_eV": -1.25}, "agreement": {"on_the_sign": "they agree", "spread_eV": 0.32, "spread_as_percent_of_the_mean_size": 23}}, "explaining_quantities": {"about": "These are for the first supercell, and the charges that came out stable, except those whose energy is only an estimate. Each functional relaxes from the last one's structure, and stops once it's predicted to gain under 8 meV more (16 in r²SCAN, after its first step), so distances may be a few hundredths of an Å off its own minimum, or still the last one's. One k-point can split bonds that should be equal, by as much as 6% for a soft centre in a narrow gap, and so a splitting of that size doesn't show a real distortion. A guest's move off its site may be false too. Orbitals are Kohn–Sham ones at the supercell's one k-point, which misses the band edges, and count from that functional's own valence-band top with no correction for the cell's charge, so they aren't transition levels. The nearest atoms needn't all be bonded.", "host_band_edges_on_r²SCAN's_structure_with_the_mean_potentials_aligned": {"r²SCAN": {"valence_band_top_eV": 0.0, "conduction_band_bottom_eV": 3.9}, "HSE06": {"valence_band_top_eV": -0.68, "conduction_band_bottom_eV": 4.25}}, "host_static_permittivity_in_r²SCAN_principal_values": [17.3, 17.3, 17.3], "r²SCAN": {"moments_and_shares": "within VASP's atomic spheres", "nearest_atoms_of_the_replaced_atom_Å": {"La": [2.42, 2.42, 2.45, 2.5]}, "by_charge": {"+1": {"is_settled": false, "no_atom_moved_in_this_functional": true, "nearest_atoms_Å": {"La": [2.51, 2.54, 2.58, 2.66], "O": [3.04, 3.07, 3.09, 3.1]}, "guest_off_its_site_Å": 0.07, "largest_move_of_a_host_atom_Å": 0.13, "the_cell's_moment_μB": 0, "highest_filled_orbital": {"eV": -0.11, "percent_on_the_guest": 0}, "lowest_empty_orbital": {"eV": 4.09, "percent_on_the_guest": 1}}, "-1": {"is_settled": false, "nearest_atoms_Å": {"La": [2.48, 2.51, 2.59, 2.61], "O": [2.97, 3.04, 3.07]}, "guest_off_its_site_Å": 0.15, "largest_move_of_a_host_atom_Å": 0.15, "the_cell's_moment_μB": 2, "moment_on_the_guest_μB": 0.01, "highest_filled_orbital": {"eV": 3.52, "percent_on_the_guest": 1}, "lowest_empty_orbital": {"eV": 4.09, "percent_on_the_guest": 0}}}}, "HSE06": {"moments_and_shares": "Hirshfeld's and Voronoi's, in our DFT code", "nearest_atoms_of_the_replaced_atom_Å": {"La": [2.42, 2.43, 2.45, 2.5]}, "by_charge": {"+1": {"is_settled": false, "no_atom_moved_in_this_functional": true, "nearest_atoms_Å": {"La": [2.52, 2.54, 2.58, 2.65], "O": [3.04, 3.06, 3.09, 3.1]}, "guest_off_its_site_Å": 0.07, "largest_move_of_a_host_atom_Å": 0.13, "the_cell's_moment_μB": 0, "highest_filled_orbital": {"eV": -0.11, "percent_on_the_guest": 0}, "lowest_empty_orbital": {"eV": 5.17, "percent_on_the_guest": 2}}, "-1": {"is_settled": false, "nearest_atoms_Å": {"La": [2.49, 2.52, 2.59, 2.61], "O": [2.98, 3.04, 3.07]}, "guest_off_its_site_Å": 0.15, "largest_move_of_a_host_atom_Å": 0.15, "the_cell's_moment_μB": 2, "moment_on_the_guest_μB": 0.02, "highest_filled_orbital": {"eV": 4.05, "percent_on_the_guest": 3}, "lowest_empty_orbital": {"eV": 5.15, "percent_on_the_guest": 2}}}}, "DD-RSH-CAM": {"moments_and_shares": "Hirshfeld's and Voronoi's, in our DFT code", "nearest_atoms_of_the_replaced_atom_Å": {"La": [2.41, 2.43, 2.45, 2.49]}, "by_charge": {"+1": {"is_settled": false, "nearest_atoms_Å": {"La": [2.54, 2.55, 2.59, 2.66], "O": [3.03, 3.05, 3.07, 3.08]}, "guest_off_its_site_Å": 0.06, "largest_move_of_a_host_atom_Å": 0.14, "the_cell's_moment_μB": 0, "highest_filled_orbital": {"eV": -0.1, "percent_on_the_guest": 0}, "lowest_empty_orbital": {"eV": 6.49, "percent_on_the_guest": 2}}, "-1": {"is_settled": false, "nearest_atoms_Å": {"La": [2.49, 2.53, 2.59, 2.6], "O": [2.97, 3.04, 3.06, 3.1]}, "guest_off_its_site_Å": 0.15, "largest_move_of_a_host_atom_Å": 0.15, "the_cell's_moment_μB": 2, "moment_on_the_guest_μB": 0.02, "highest_filled_orbital": {"eV": 4.54, "percent_on_the_guest": 3}, "lowest_empty_orbital": {"eV": 6.44, "percent_on_the_guest": 2}}}}}, "structure": {"host": {"relaxed_in": "r²SCAN", "relaxed_by": "our DFT code", "cell": {"a": 11.379}, "sites": [["La", "8a", 0, 0, 0], ["La", "24d", 0.2789, 0, 0.25], ["O", "48e", 0.102, 0.1393, 0.6285]], "starting_structure": "a calculated one from the Materials Project"}, "defect_in_r²SCAN": {"supercell_vectors_Å": [[0.0, 0.0, -11.379], [0.0, 11.379, 0.0], [11.379, 0.0, 0.0]], "the_16_nearest_atoms_from_the_guest_by_charge_Å": {"+1, not settled": [["La", -1.18, 1.28, 1.82], ["La", 1.81, 0.92, -1.52], ["La", -1.16, -1.72, -1.52], ["La", 1.44, -1.69, 1.45], ["O", 0.35, -0.47, -2.98], ["O", 0.46, -0.17, 3.03], ["O", 3.05, -0.46, 0.12], ["O", 0.47, -3.06, -0.27], ["O", -2.26, 2.45, 0.03], ["O", 0.48, 2.58, -2.6], ["O", -2.59, -0.46, 2.67], ["O", -2.69, -0.2, -2.6], ["O", -2.58, -2.79, 0.12], ["O", 0.33, 2.91, 2.67], ["O", 2.99, 2.59, -0.3], ["O", 0.06, -3.22, 2.79]], "-1, not settled": [["La", -1.08, -1.6, -1.56], ["La", -1.04, 1.48, 1.74], ["La", 1.81, 1.1, -1.48], ["La", 1.56, -1.47, 1.48], ["O", 0.55, -2.9, -0.31], ["O", 0.4, -0.33, -2.99], ["O", 0.45, 0.01, 3.04], ["O", 3.1, -0.35, 0.02], ["O", -2.28, 2.58, 0.01], ["O", -2.5, -0.32, 2.62], ["O", -2.51, -2.65, 0.08], ["O", -2.64, -0.07, -2.63], ["O", 0.57, 2.73, -2.71], ["O", 0.12, -3.06, 2.78], ["O", 0.42, 3.1, 2.74], ["O", 3.15, 2.72, -0.38]]}}}, "notes": {"on all the methods": ["Charges from +1 to −1 were calculated, in a supercell of 80 atoms whose images lie 11.4 Å apart. There, at one mean-value k-point, away from Γ, VASP relaxed 43 defect structures with PBEsol, and then, with r²SCAN, the best at each charge that the defect held. A relaxation stops, often at its first step in the second functional, once it is predicted to gain under 4 meV more in the first or 8 meV in the second (16 after its first step), and that gain is counted. One that runs out of steps may have up to 50 meV left. The size correction (after Kumagai and Oba) uses a static permittivity of 17.3. Of the structures in PBEsol, 28 began from random distortions, at charges of +1, 0 and −1, and ten of these came to no usable end. Where PBEsol left other forms near the best there, the lowest few were relaxed in r²SCAN too. That stage found no clearly lower state that is counted. Afterwards the best structure was relaxed again in r²SCAN with another net moment: 2 μB at −1. Such starting structures were picked by the spins that a hybrid or a second code had found in a first pass, by close d orbitals, or by the next charge's new spin. That gave a lower state, in the first supercell by 0.71 eV at −1 (from 0 to 2 μB).", "Only the nearest neighbours are listed, so longer bonds may be left out.", "Every value leaves out spin–orbit coupling, which in r²SCAN hardly changes the host's gap.", "The host was relaxed with its symmetry kept. On a coarser k-mesh that both codes took, VASP's gap with the supercell's PAW files differs from our DFT code's in HSE06 by +0.018 eV (+0.4%), and in DD-RSH-CAM by −0.001 eV (+0.0%).", "DD-RSH-CAM's share of exact exchange comes from the electronic permittivity in r²SCAN, and wasn't made self-consistent. Fitted to the screening in the random-phase approximation on r²SCAN's bands, its inverse range is 1.35 Å⁻¹.", "The search can still miss a lower structure. In 91 settled defects of a random sample, twelve further random starting structures at each charge that they held lowered the least energy at some Fermi level by over 0.1 eV in 11, in r²SCAN's first supercell. The median of those falls was 0.4 eV (17% of the gap), and the largest 1.9 eV. Counting unstable charges too, 27 of 424 states fell by over 0.1 eV. This record's values include no such further random structures.", "To scale any error here, 0.1 eV is 2% of this crystal's gap in HSE06. The tests and other runs of ours that the methods' notes cite mostly used earlier builds of the programs."], "on r²SCAN": ["Aligned by the mean electrostatic potential, HSE06's valence-band top lies 0.67 eV below r²SCAN's, and its conduction-band bottom 0.35 eV above r²SCAN's, whose gap is 3.90 eV with the supercell's settings. Unless it is said below, a deep level stays put while those edges move, so its depth changes by that edge's shift.", "With r²SCAN, VASP also relaxed the states that are stable or nearly so in a larger supercell, of 160 atoms whose images lie 16.1 Å apart, and corrected them likewise. That changed their energies by +0.01 eV at +1 and +0.02 eV at −1. The results include those changes, while the structures are the first cell's. Any other charge takes the change of the nearest one that was repeated. Counting from the valence-band top, the first cell alone gave (+1/−1) unsettled at 4.69 eV.", "The level (+1/0) isn't settled: at a charge of 0, the search for a trapped electron found, as its lowest, one that has at most a quarter of its orbital on any one atom, and whose depth this method can't give. Such a carrier can still be a small polaron that one atom shares with its neighbours. By r²SCAN or r²SCAN+rVV10, with the self-interaction taken out, most that we examined had over two thirds of their orbital on seven atoms. At a charge of −1 the electron has a wide orbital made of the band's own states, so that electron's energy is counted from the conduction-band bottom, and moves with it from r²SCAN to HSE06.", "At a charge of +1, it has 4 La at 2.51 to 2.66 Å and 2 O at 3.05 Å, where O had 4 La at 2.42 to 2.50 Å and 2 O at 3.09 Å. At a charge of −1, with two unpaired electrons and 78% of the atoms' spin on eight La, it has 4 La at 2.48 to 2.61 Å and 1 O at 2.97 Å, where O had 4 La at 2.42 to 2.50 Å and 1 O at 3.09 Å.", "Much of the conduction-band bottom lies on La, whose 4f levels r²SCAN misplaces, so the defect's levels are less sure than usual. The search stops at a charge of −1, though the defect may have room for more electrons. So a level may be missing, and the formation energy too high where the Fermi level is high. At a charge of −1 the extra electrons spread widely from each of the search's usual starting structures that settled in PBEsol, whose conduction band lies too low. So four distorted starting structures were relaxed again at a k-point where that band lies 0.29 eV higher. The lowest structure that kept those electrons localised was relaxed in r²SCAN at the usual k-point, but gave no such state there. A DX centre isn't ruled out.", "These further numbers aren't settled. A state at a charge of 0 isn't counted, since a carrier might trap itself more deeply. If it is counted, then by r²SCAN's own states, at +1, 0 and −1, (+1/0) lies 0.52 eV below the conduction-band bottom. At a charge of 0 the search for a trapped electron found one that is bound by 0.65 eV, but only 24% of it lies on its leading atom. The distortion that traps the electron costs 0.92 eV, so that its light would peak at 3.35 eV.", "Whether a charge more negative than 0 is stable isn't known, since that turns on an energy that this method can't give.", "These numbers aren't settled, and are only for information. The charges that came out stable are +1 and −1. With the Fermi level at the valence-band top, the formation energy came out at 1.08 eV or less at a charge of 0 and 5.57 eV at −1. A bound isn't a run's energy, but that of the next charge with a weakly bound carrier added. Counted from the valence-band top, the runs put the level (+1/−1) at 4.70 eV.", "F₂ and O₂ are taken as no richer than at 1000 K and 1 bar, and all else is at 0 K. With the Fermi level less than 3.82 eV above the valence-band top its energy is below zero, so it would form until it had pushed the Fermi level back.", "HSE06 often makes so wide a gap too narrow, by a few tenths of an eV or, in the widest, by over 2 eV, so levels may lie further from one edge or both than is given, and one just inside the true gap may be missed. The edges' error also passes into the formation energies of charged states, and of those with a shallow or localised carrier.", "The chemical potentials rest on energies at 0 K in r²SCAN, by our DFT code, of the elements, the host and any competing phases, each relaxed within its symmetry and searched for lower magnetic states in small cells. Those phases were picked from lists of known and predicted crystals by earlier calculations and learned potentials' estimates, so one may have been missed. Unmeasured cells that seem to be only the host with a little of the guest weren't counted.", "Between the charges +1 and −1 this F's Bader charge changes by only 0.01 e, so the carriers that make that difference probably lie mostly on the host's atoms."], "on HSE06": ["Our DFT code then relaxed the perfect cell and four of the defect's structures in HSE06, on the same lattice. The perfect cell's atoms moved by up to 0.01 Å, which gained 0.01 eV, and the defect's structures were given the same moves beforehand. The valence-band top and the gap of 4.94 eV are HSE06's by our DFT code for the crystal's own cell, whose atoms were relaxed likewise, but on a k-mesh and with its symmetry kept. That widened the gap by 0.02 eV.", "A charge of −1 isn't counted, since its last carriers may belong to the host, and stay near the defect only in so small a cell. But it may be a real state of the defect.", "At each structure's end our DFT code searched for a lower electronic state, with the net spin free. The atoms were held in that search, so it can miss a state that is lower only once they have moved. For the states that count it found none more than 0.03 eV lower.", "With r²SCAN, VASP also relaxed the states that are stable or nearly so in a larger supercell, of 160 atoms whose images lie 16.1 Å apart, and corrected them likewise. That changed their energies by +0.01 eV at +1 and +0.02 eV at −1. HSE06 wasn't run in that cell, and its energies at those charges are given the same changes. Any other charge takes the change of the nearest one that was repeated.", "As the Fermi level rises through the gap, the defect's charge seems to go from +1 to −1. (+1/−1) isn't settled: at a charge of 0, the search for a trapped electron found, as its lowest, one that has at most a quarter of its orbital on any one atom, and whose depth this method can't give. Such a carrier can still be a small polaron that one atom shares with its neighbours. By r²SCAN or r²SCAN+rVV10, with the self-interaction taken out, most that we examined had over two thirds of their orbital on seven atoms. Whatever that state's energy, the charges +1 and −1 cross 4.63 eV above the valence-band top and 0.32 eV below the conduction-band bottom, so the donor level is at least that deep. The charge of −1 may not be stable at all, since the state at a charge of 0 may lie lower.", "Counting from the valence-band top, the study from r²SCAN's energies, in HSE06's gap of 4.92 eV on r²SCAN's structure, has (+1/−1) unsettled at 4.69 eV. Not all of that study's levels are settled.", "At a charge of +1, it has 4 La at 2.52 to 2.65 Å and 2 O at 3.05 Å, where O had 4 La at 2.42 to 2.50 Å and 2 O at 3.09 Å. At a charge of −1, with two unpaired electrons and 79% of the atoms' spin on eight La, it has 4 La at 2.49 to 2.61 Å and 1 O at 2.98 Å, where O had 4 La at 2.42 to 2.50 Å and 1 O at 3.09 Å.", "The defect's own relaxation in HSE06 gained 0.00 eV at +1 and 0.02 eV at −1.", "Much of the conduction-band bottom lies on La, whose 4f levels r²SCAN misplaces, so the defect's levels are less sure than usual. The search stops at a charge of −1, though the defect may have room for more electrons. So a level may be missing where the Fermi level is high. At a charge of −1 the extra electrons spread widely from each of the search's usual starting structures that settled in PBEsol, whose conduction band lies too low. So four distorted starting structures were relaxed again at a k-point where that band lies 0.29 eV higher. The lowest structure that kept those electrons localised was relaxed in r²SCAN at the usual k-point, but gave no such state there. A DX centre isn't ruled out.", "These further numbers aren't settled. A state at a charge of 0 isn't counted, since a carrier is held only weakly or loosely, and a distortion that wasn't calculated might trap it. If it is counted, then by HSE06's own states, at +1, 0 and −1, (+1/0) lies 0.43 eV below the conduction-band bottom, and (0/−1) lies 0.21 eV below the conduction-band bottom.", "HSE06 often makes so wide a gap too narrow, by a few tenths of an eV or, in the widest, by over 2 eV, so levels may lie further from one edge or both than is given, and one just inside the true gap may be missed."], "on DD-RSH-CAM": ["Our DFT code then relaxed the perfect cell and four of the defect's structures in DD-RSH-CAM, on the same lattice. The perfect cell's atoms moved by up to 0.01 Å, which gained 0.02 eV, and the defect's structures were given the same moves beforehand. The valence-band top and the gap of 6.22 eV are DD-RSH-CAM's by our DFT code for the crystal's own cell, whose atoms were relaxed likewise, but on a k-mesh and with its symmetry kept. That widened the gap by 0.03 eV. DD-RSH-CAM's share of exact exchange falls from 100% at short range to 25% at long range, which is the inverse of the crystal's electronic permittivity, and is half way between at 0.4 Å.", "A charge of −1 isn't counted, since its last carriers may belong to the host, and stay near the defect only in so small a cell. But it may be a real state of the defect.", "At each structure's end our DFT code searched for a lower electronic state, with the net spin free. The atoms were held in that search, so it can miss a state that is lower only once they have moved. For the states that count it found none more than 0.03 eV lower.", "With r²SCAN, VASP also relaxed the states that are stable or nearly so in a larger supercell, of 160 atoms whose images lie 16.1 Å apart, and corrected them likewise. That changed their energies by +0.01 eV at +1 and +0.02 eV at −1. DD-RSH-CAM wasn't run in that cell, and its energies at those charges are given the same changes. Any other charge takes the change of the nearest one that was repeated.", "As the Fermi level rises through the gap, the defect's charge seems to go from +1 to −1. (+1/−1) isn't settled: at a charge of 0, the search for a trapped electron found, as its lowest, one that has at most a quarter of its orbital on any one atom, and whose depth this method can't give. Such a carrier can still be a small polaron that one atom shares with its neighbours. By r²SCAN or r²SCAN+rVV10, with the self-interaction taken out, most that we examined had over two thirds of their orbital on seven atoms. Whatever that state's energy, the charges +1 and −1 cross 5.53 eV above the valence-band top and 0.68 eV below the conduction-band bottom, so the donor level is at least that deep. The charge of −1 may not be stable at all, since the state at a charge of 0 may lie lower.", "Counting from the valence-band top, the study from r²SCAN's energies, in HSE06's gap of 4.9 eV, has (+1/−1) unsettled at 4.69 eV. Not all of that study's levels are settled.", "At a charge of +1, it has 4 La at 2.54 to 2.66 Å and 4 O at 3.03 to 3.08 Å, where O had 4 La at 2.41 to 2.49 Å and 4 O at 3.09 Å. At a charge of −1, with two unpaired electrons and 78% of the atoms' spin on eight La, it has 4 La at 2.49 to 2.60 Å and 1 O at 2.97 Å, where O had 4 La at 2.41 to 2.49 Å and 1 O at 3.09 Å.", "The defect's own relaxation in DD-RSH-CAM gained 0.00 eV at +1 and 0.02 eV at −1.", "Much of the conduction-band bottom lies on La, whose 4f levels r²SCAN misplaces, so the defect's levels are less sure than usual. The search stops at a charge of −1, though the defect may have room for more electrons. So a level may be missing where the Fermi level is high. At a charge of −1 the extra electrons spread widely from each of the search's usual starting structures that settled in PBEsol, whose conduction band lies too low. So four distorted starting structures were relaxed again at a k-point where that band lies 0.29 eV higher. The lowest structure that kept those electrons localised was relaxed in r²SCAN at the usual k-point, but gave no such state there. A DX centre isn't ruled out.", "These further numbers aren't settled. A state at a charge of 0 isn't counted, since a carrier is held only weakly or loosely, and a distortion that wasn't calculated might trap it. If it is counted, then by DD-RSH-CAM's own states, at +1, 0 and −1, (+1/0) lies 0.79 eV below the conduction-band bottom, and (0/−1) lies 0.58 eV below the conduction-band bottom.", "In our tests on oxides of Zn, Cd or main-group metals, DD-RSH-CAM's gap was usually wider than the measured one, in nine of them by 0.7 eV on average. So this gap may be too wide, and levels may lie nearer one edge or both than is given."]}, "run_times": ["HSE06 single point, with a search for lower states, in our DFT code (80 atoms): 20 s on one H100.", "HSE06 relaxation, with a search for lower states, in our DFT code, 5 runs (80 atoms): 1,407 to 4,107 s each on 8 vCPUs (AMD EPYC, Intel Xeon).", "HSE06 band edges of the host in our DFT code (40 atoms): 65 s on 16 vCPUs (Intel Xeon).", "HSE06 relaxation of the host's own cell in our DFT code (40 atoms): 213 s on 8 vCPUs (Intel Xeon).", "HSE06 band edges of the host in our DFT code (40 atoms): 107 s on 8 vCPUs (AMD EPYC).", "DD-RSH-CAM single point, with a search for lower states, in our DFT code (80 atoms): 868 s on 8 vCPUs (AMD EPYC).", "DD-RSH-CAM relaxation, with a search for lower states, in our DFT code, 5 runs (80 atoms): 2,161 to 8,383 s each on 8 vCPUs (AMD EPYC, Intel Xeon).", "DD-RSH-CAM band edges of the host in our DFT code (40 atoms): 56 s on 16 vCPUs (AMD EPYC).", "DD-RSH-CAM relaxation of the host's own cell in our DFT code (40 atoms): 200 s on 8 vCPUs (AMD EPYC).", "DD-RSH-CAM band edges of the host in our DFT code (40 atoms): 292 s on 8 vCPUs (Intel Xeon).", "HSE06 single point of a reference in our DFT code, 2 runs (2 atoms): 5 to 10 s each on 8 vCPUs (AMD EPYC).", "r²SCAN single point, with a search for lower states, in our DFT code, 3 runs (80 atoms): 178 to 457 s each on 8 vCPUs (AMD EPYC, Intel Xeon).", "r²SCAN single point of a reference in our DFT code, 2 runs (2 atoms): 5 to 12 s each on 8 vCPUs (AMD EPYC)."]}